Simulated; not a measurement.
{"formula": "Pd2Ga", "space_group": "Pnma", "property": "relaxed structure and ground state", "method": {"name": "r²SCAN", "program": "dft", "in_general": "The crystal is relaxed with density functional theory in a plane-wave PAW code, using r²SCAN, a meta-GGA functional, with spin. DFT starts from a learned potential's guess (PET-MAD or PET-OMat) where that lies near the starting structure, and from the starting structure too where the guess goes far. A few collinear magnetic orders are tried wherever a moment survives, and the relaxation keeps the starting symmetry unless such an order lowers it. All this is at 0 K, for perfectly ordered crystals, without zero-point energy, spin–orbit coupling, a Hubbard U or long-range dispersion forces."}, "values": {"volume_Å3_per_atom": 14.6, "density_g_per_cm3": 10.71, "formation_energy_eV_per_atom": -0.645, "cohesive_energy_eV_per_atom": 4.32, "band_gap_eV": 0.0, "magnetic_order": "none"}, "structure": {"cell": {"a": 5.54, "b": 4.055, "c": 7.798}, "sites": [["Pd", "4c", 0.0411, 0.25, 0.2066], ["Pd", "4c", 0.1633, 0.25, 0.5662], ["Ga", "4c", 0.2063, 0.25, 0.8916]], "relaxed_in": "r²SCAN", "starting_structure": "a measured one from the Crystallography Open Database", "before_relaxation": {"space_group": "Pnma", "cell": {"a": 5.483, "b": 4.056, "c": 7.786}, "sites": [["Pd", "4c", 0.0429, 0.25, 0.2106], ["Pd", "4c", 0.1651, 0.25, 0.5666], ["Ga", "4c", 0.2016, 0.25, 0.8932]]}}, "measured": ["Measured at 295 K: a = 5.483 Å, b = 4.056 Å and c = 7.786 Å (Kovnir et al., Zeitschrift für Kristallographie - New Crystal Structures 223, 7, 2008; COD 8102983). The relaxed volume is 1.2% larger. In the measured cell, the relaxed fractional coordinates put every atom within 0.04 Å of its measured place."], "notes_on_the_results": {"notes": ["Relaxed Pd₂Ga: space group Pnma, 12 atoms in the primitive cell, 14.60 Å³ per atom, 10.71 g/cm³", "Neighbours: Pd1 has 5 Ga (2 at 2.56, 1 at 2.62 and 2 at 2.85 Å) and 8 Pd at 2.83 to 2.98 Å. Pd2 has 5 Ga (4 at 2.55 and 1 at 3.03 Å) and 8 Pd at 2.83 to 2.98 Å. Ga has 10 Pd at 2.55 to 3.03 Å. The shortest Ga–Ga distance is 3.49 Å.", "Formation energy: −0.645 eV per atom, from fcc Pd (space group Fm-3m, ferromagnetic in r²SCAN, unlike the real metal; the moments lower it by about 10 meV per atom) and α-Ga (space group Cmce).", "Magnetism: no moments. No lower state came from starting with parallel spins.", "Band gap (r²SCAN): none, so it is a metal. The density of states at the Fermi level, averaged over about 0.1 eV, is 0.40 per eV per atom."]}, "run_times": {"this_calculation": ["r²SCAN single point, 5 runs (12 atoms): from 8 s (200 k-points, light settings) to 19 s (490 k-points) on 4 vCPUs (AMD EPYC), summing to 63 s.", "r²SCAN relaxation, 2 runs (12 atoms, 5 steps): 16 s (210 k-points) and 22 s (490 k-points) on 16 vCPUs (Intel Xeon).", "r²SCAN single point with band energies (12 atoms, 240 k-points, bands at 240 k-points): 17 s on 16 vCPUs (Intel Xeon).", "Together these used 19 vCPU-minutes."]}}